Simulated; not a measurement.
{"formula": "Gd3GaO6", "space_group": "Cmc2_1", "property": "vacancy", "of": {"defect": "O vacancy", "site": ["O", "4a", 0, 0.4594, 0.7142], "charge": 0}, "method": {"name": "r²SCAN supercell, relaxed in a fixed cell", "program": "dft", "known_error": "In 25 pure metals the vacancy's energy was 0.3 eV from the measured one on average and up to 1.1 eV off, and O's in twelve oxides 0.8 eV and up to 1.9; no alloy or metallic compound was checked, and of magnetic compounds only two oxides, whose O vacancies were 0.3 and 0.9 eV too high."}, "notes": ["It is in an antiferromagnetic supercell of 80 atoms that repeats every 10.5 Å.", "In the compound the chemical potential of O is at most its element's, and wherever it is lower, the vacancy costs less by as much.", "Only the neutral defect was calculated, though in a crystal with a gap a charged one may cost less.", "An element's sites are numbered in the order in which the structure lists them.", "The remaining notes are on the crystal's structure and ground state.", "The gap in r²SCAN is typically 20 to 30% too narrow, by our tests.", "r²SCAN can choose the wrong magnetic order, or give one to a crystal that really has none."], "caution": "The crystal's structure or ground state is in some doubt; see the notes after the results.", "values": {"formation_energy_with_its_atom_put_in_its_element_eV": 5.01, "the_same_with_no_atom_moved_eV": 5.61, "element_as": "O₂ molecules", "change_of_net_moment_muB": 0.0}, "structure": {"cell": {"a": 8.984, "b": 11.264, "c": 5.477}, "sites": [["Gd", "4a", 0, 0.1032, 0], ["Gd", "8b", 0.193, 0.3944, 0.0452], ["Ga", "4a", 0, 0.3074, 0.5777], ["O", "4a", 0, 0.2846, 0.2456], ["O", "4a", 0, 0.4594, 0.7142], ["O", "8b", 0.1563, 0.2375, 0.7508], ["O", "8b", 0.16, 0.0152, 0.2741]], "relaxed_in": "r²SCAN", "starting_structure": "a measured one from the Crystallography Open Database"}, "ground_state": {"method": "r²SCAN", "program": "dft", "energy_above_hull_meV_per_atom": 0, "magnetic_order": "antiferromagnetic", "kind_of_order_is_decided_in_this_method": false}, "notes_on_the_results": {"notes": ["Of the sites that DFT relaxed, the cheapest is O2.", "Relaxing moves the nearest atom, Ga, by 0.28 Å inwards.", "The crystal's gap in r²SCAN is 4.15 eV, and the vacancy leaves 2.0 electrons in it, about 1.5 eV above the valence band.", "A learned potential (PET-OMat) gave DFT its first guesses, and found no other low minimum by pushing the atoms around this vacancy. Also relaxed: O1, 0.01 eV higher (its largest move is Ga's 0.17 Å and its highest filled level lies about 1.3 eV above the valence band); O3, 0.06 eV higher (its largest move is Ga's 0.37 Å and its highest filled level lies about 1.5 eV above the valence band); O4, 1.89 eV higher (its largest move is O's 0.07 Å and its highest filled level lies about 3.2 eV above the valence band).", "The remaining notes are on the crystal's structure and ground state.", "The magnetic order is undecided, since the lowest states are too close to rank with confidence."]}, "run_times": {"this_property": ["The learned potential PET-OMat, relaxations of a supercell with a vacancy (79 atoms, 4 defect positions): 45 s on 16 vCPUs (AMD EPYC).", "r²SCAN relaxation in a fixed cell, 6 runs (8 k-points, spin-polarised): from 8.6 min (79 atoms, 7 steps) to 18 min (79 atoms, 5 steps) on 16 vCPUs, summing to 78 min.", "r²SCAN single point, 8 runs (spin-polarised): from 23 s (20 atoms, 64 k-points) to 11 min (79 atoms, 16 k-points) on 16 vCPUs, summing to 49 min.", "r²SCAN single point (20 atoms, 32 k-points, spin-polarised): 42 s on 4 vCPUs (AMD EPYC).", "Together these used 34 vCPU-hours.", "Its runs, timed or not, include those on the perfect crystal, but not any shared ones behind its element's energy."]}}